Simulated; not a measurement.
{"formula": "Ag4GaAl7", "space_group": "P-3m1", "property": "orbital make-up of the electronic states", "method": {"name": "r²SCAN, with Löwdin's projections of the states", "program": "our DFT code", "known_error": "In our tests on 61 crystals, our DFT code and VASP agreed within 0.05 eV on a centre and 1 point on a share nine times in ten, but another choice of orbitals often changes a share by 10 to 60% of itself, and typically moves a centre by 0.1 eV, or by 0.3 for an early metal's d and 0.7 for a metal's p."}, "notes": ["Our DFT code projects the states on free atoms' orbitals, made orthogonal by Löwdin's method, and our own script averages over energy, so counts and shares are approximate.", "A shell's centre is the mean energy of the middle 80% of its filled states, over all its element's atoms, and its marks are the means around their 10% and 90% points. Its count includes its share of the bonds, so a formally empty shell has one too.", "Energies are from the Fermi level, and states are counted down to −12 eV, or −17 for Ga 4s, Ga 4p and Al 3p. A shell may have gaps between its marks, so its centre is a mean and needn't be a level. Weight in a distant band can pull a mark far out, and the centre too.", "Densities of states are of both spins, and are converged to about 5%, except beside narrow peaks and in dips. Those at the Fermi level are averaged over about 0.1 eV, so beside a steep edge they take in its tail."], "caution": "Some of these results are doubtful; see the notes after them.", "structure": {"cell": {"a": 2.947, "c": 26.215}, "sites": [["Ag", "2d", "1/3", "2/3", 0.1654], ["Ag", "2d", "1/3", "2/3", 0.4161], ["Ga", "1a", 0, 0, 0], ["Al", "1b", 0, 0, 0.5], ["Al", "2c", 0, 0, 0.2488], ["Al", "2d", "1/3", "2/3", 0.6673], ["Al", "2d", "1/3", "2/3", 0.918]], "relaxed_in": "r²SCAN", "starting_structure": "a calculated one from the Alexandria database"}, "values": {"filled_shells": {"Ag 4d": {"electrons_per_atom": 9.8, "centre_eV": -5.86, "lower_mark_eV": -7.1, "upper_mark_eV": -4.4}, "Ga 4s": {"electrons_per_atom": 1.1, "centre_eV": -5.87, "lower_mark_eV": -10.8, "upper_mark_eV": -1.3}, "Ga 4p": {"electrons_per_atom": 2.0, "centre_eV": -4.65, "lower_mark_eV": -9.6, "upper_mark_eV": -0.9}, "Al 3p": {"electrons_per_atom": 2.2, "centre_eV": -4.32, "lower_mark_eV": -8.5, "upper_mark_eV": -0.9}}, "states_at_the_fermi_level_per_eV_per_atom": 0.29, "mean_states_per_eV_per_atom_in_ranges_from_the_fermi_level": {"−1.5 to 0 eV": 0.3, "−0.3 to 0 eV": 0.27, "0 to 0.3 eV": 0.34, "0 to 1.5 eV": 0.32}, "shares_at_the_fermi_level_percent": {"Al 3p": 42, "Ga 4p": 9, "Ag 4d": 7, "Ga 4s": 3, "the rest": 40}, "states_at_the_fermi_level_per_eV_per_atom_of_its_element": {"Ag 4d": 0.059, "Ga 4s": 0.097, "Ga 4p": 0.3, "Al 3p": 0.21}}, "ground_state": {"method": "r²SCAN", "program": "our DFT code", "energy_above_hull_meV_per_atom": 25, "magnetic_order": "none"}, "notes_on_the_results": {"notes": ["Within 1.5 eV of the Fermi level the density of states, per eV and atom and averaged over about 0.1 eV, is highest (0.37) at the upper end of that range. Within 1.5 eV of the Fermi level it is lowest (0.25) at −0.30 eV.", "The rest of the states lies in shells that aren't named, such as most elements' outer s, or in no orbital, as between the atoms. At the Fermi level it is so large that the named shells are a poor description. Most metals' empty p shells aren't projected on, so their neighbours' counts and shares take in part of that weight."]}, "run_times": {"this_property": ["Our DFT code, r²SCAN single point with density of states (12 atoms, 588 k-points, 2,028-point k-mesh for the density of states): 16 s on 16 vCPUs (AMD EPYC)."]}}